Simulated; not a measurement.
{"formula": "CaPdO(AsO4)", "space_group": "P-1", "property": "refractive index and optical absorption", "method": {"name": "r²SCAN by independent particles, moved to HSE06's gap, without excitons, local fields, phonons or spin–orbit coupling", "program": "dft", "known_error": "We have no test on magnets, and in our tests on 54 other crystals with direct gaps over 1.2 eV, it missed the refractive index measured below the gap by 3% on average."}, "notes": ["The onsets share the error of HSE06's gap. In our one test on a magnet of a 4d or 5d metal HSE06's gap was about 2 eV wider than the measured one, and in 44 magnetic insulators of 3d metals it missed by 0.7 eV on average.", "The remaining notes are on the crystal's structure and ground state.", "r²SCAN can choose the wrong magnetic order, or give one to a crystal that really has none."], "caution": "Some of these results are doubtful; see the notes after them.", "structure": {"cell": {"a": 5.689, "b": 6.053, "c": 6.91, "alpha": 107.83, "beta": 98.16, "gamma": 111.4}, "sites": [["Ca", "2i", 0.3478, 0.6977, 0.2328], ["Pd", "1a", 0, 0, 0], ["Pd", "1b", 0, 0, 0.5], ["As", "2i", 0.3314, 0.6587, 0.7406], ["O", "2i", 0.0714, 0.9017, 0.2376], ["O", "2i", 0.0823, 0.6474, 0.8536], ["O", "2i", 0.2946, 0.3635, 0.5848], ["O", "2i", 0.3736, 0.8493, 0.6065], ["O", "2i", 0.4023, 0.2488, 0.0488]], "relaxed_in": "r²SCAN", "starting_structure": "a calculated one from the Alexandria database"}, "values": {"refractive_index_at_long_wavelengths": 2.76, "electronic_permittivity": 7.6, "refractive_index_at_589_nm": 2.06, "refractive_index_at_589_nm_by_polarisation": {"at 17° from c": 1.63, "at 53° from a": 2.2, "at 27° from b": 2.49}, "birefringence_at_long_wavelengths": 1.478, "birefringence_at_589_nm": 0.858, "abbe_number": null, "onset_of_direct_absorption_at_1_per_μm_eV": 1.19, "onset_above_band_gap_eV": 0.0, "onset_of_direct_absorption_at_10_per_μm_eV": 1.23, "direct_absorption_at_589_nm_per_μm": 13, "efficiency_of_an_ideal_solar_cell_0.5_μm_thick_by_direct_absorption_percent": 33.3}, "ground_state": {"method": "r²SCAN", "program": "dft", "energy_above_hull_meV_per_atom": 79, "magnetic_order": "antiferromagnetic"}, "notes_on_the_results": {"notes": ["Every transition is moved up by 0.90 eV, which makes the least direct gap 1.19 eV, as in HSE06. That is also its band gap.", "The transition across r²SCAN's least direct gap is weak: its Kane energy 2|p|²/m is 0.16 eV, as a mean over polarisations. The first transition at that point whose mean Kane energy is 1 eV or more lies 1.83 eV higher. But absorption is strong just above that gap, so the transition across the least direct gap doesn't describe the edge.", "Some polarisation reaches 1 per μm at 1.19 eV, and at 1.50 eV all of them do, a spread of 0.31 eV. The first polarisation lies at 18° from c and the last nearly perpendicular to the ac plane, 90° apart.", "Up to 8 eV, the mean ε₂, smoothed by 0.1 eV, has peaks of 9.6 at 1.5 eV, 5.3 at 3.1 eV, 2.7 at 4.5 eV and 3.2 at 6.0 eV.", "Light of 589 nm lies above the direct gap, so the index there is the real part of a complex one, which we haven't tested and which can change fast with the wavelength. The mean index rises by 1.0301 from 656 to 486 nm, for an Abbe number of 1.0, which doesn't count, since the crystal absorbs at or near those wavelengths.", "Sunlight (AM1.5G) offers 40.3 mA/cm² above the band gap of 1.19 eV, of which a film 500 nm thick on a mirror, with no reflection at its front, absorbs 40.3. With only the radiative loss of a perfect absorber with that gap, a film's efficiency would be 33.3%. That is as uncertain as the absorption near the edge.", "The shift exceeds the gap that it corrects, so the strength of the absorption near the edge is uncertain. Where that absorption is strong, the index is uncertain too, even at long wavelengths. In a magnet one shift for all transitions is crude, and those within an ion's own shell, which colour many such crystals, are missing.", "HSE06 can hold up moments and open a false gap in a compound of a 4d or 5d metal that is really a metal, as many ruthenates and molybdates are.", "The remaining notes are on the crystal's structure and ground state.", "The crystal's relaxation began in space group C2/c with 16 atoms in the primitive cell, and didn't keep that symmetry.", "Against the structure on which the magnetic orders were first compared, the lowest one's relaxation strains the crystal by up to 5.8% and shifts atoms by up to 0.29 Å.", "Without a U, the gap in r²SCAN of a compound with moments on an open d shell can be several times too narrow."]}, "run_times": {"this_property": ["HSE06 single point with band energies (32 atoms, 18 k-points, bands at 9 k-points, spin-polarised): 91 s on 16 vCPUs (AMD EPYC).", "r²SCAN single point with independent-particle optics (32 atoms, 256 k-points, 276 bands, k·p interpolation between the k-points, spin-polarised): 6.1 min on 16 vCPUs (AMD EPYC).", "r²SCAN single point with independent-particle optics (32 atoms, 256 k-points, 1 k-point for the optics, 77 empty bands, spin-polarised): 5.0 min on 16 vCPUs (AMD EPYC).", "Together these used 3.4 vCPU-hours."]}}